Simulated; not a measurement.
{"formula": "KCoF3", "space_group": "Pm-3m", "property": "the optical frequencies, with the atoms that move in each", "method": {"name": "lattice dynamics at Γ, starting from the crystal as relaxed in revPBE", "program": "our DFT code", "in_general": "The harmonic frequencies at the zone centre of the primitive cell are calculated in the ground state's own method and magnetic order, for a metal or an insulator. They leave out the longitudinal shift, anharmonicity and the rest of the zone, so they can't show that a crystal is stable. Against 15 or more crystals' measurements, r²SCAN's and HSE06's highest frequency was typically 2 or 3% off, more if soft. Our DFT code gives the force constants, or VASP the forces on displaced atoms, from which our own scripts take them. The scripts impose the crystal's symmetry and the acoustic sum rule, and find the modes."}, "structure": {"cell": {"a": 4.181}, "sites": [["K", "1a", 0, 0, 0], ["Co", "1b", 0.5, 0.5, 0.5], ["F", "3c", 0, 0.5, 0.5]], "relaxed_in": "revPBE", "starting_structure": "a measured one from the Crystallography Open Database"}, "values": {"lowest_optical_vibration_at_Γ_in_cm⁻¹": null, "highest_vibration_at_Γ_without_the_longitudinal_shift_in_cm⁻¹": null}, "notes_on_the_results": {"notes": ["Optical vibrations: no result. This run in revPBE, on its own k-mesh, didn't regain the gap that the ground state's run has."]}, "run_times": {"this_calculation": ["Our DFT code, revPBE DFPT Γ-point phonons with their ground state, stopped by an error (10 atoms, 196 k-points, spin-polarised): 14 s on 16 vCPUs (Intel Xeon)."]}}